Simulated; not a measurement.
{"formula": "ScRh2", "space_group": "Fd-3m", "property": "orbital make-up of the electronic states", "method": {"name": "r²SCAN, with Löwdin's projections of the states", "program": "our DFT code", "known_error": "In our tests on 61 crystals, our DFT code and VASP agreed within 0.05 eV on a centre and 1 point on a share nine times in ten, but another choice of orbitals often changes a share by 10 to 60% of itself, and typically moves a centre by 0.1 eV, or by 0.3 for an early metal's d and 0.7 for a metal's p."}, "notes": ["Our DFT code projects the states on free atoms' orbitals, made orthogonal by Löwdin's method, and our own script averages over energy, so counts and shares are approximate.", "A shell's centre is the mean energy of the middle 80% of its filled states, over all its element's atoms, and its marks are the means around their 10% and 90% points. Its count includes its share of the bonds, so a formally empty shell has one too.", "Energies are from the Fermi level, and states are counted down to −12 eV, or −17 for Sc 3d. A shell may have gaps between its marks, so its centre is a mean and needn't be a level. Weight in a distant band can pull a mark far out, and the centre too.", "Densities of states are of both spins, and are converged to about 5%, except beside narrow peaks and in dips. Those at the Fermi level are averaged over about 0.1 eV, so beside a steep edge they take in its tail.", "The rest of the states lies in shells that aren't named, such as most elements' outer s, or in no orbital, as between the atoms. Most metals' empty p shells aren't projected on, so their neighbours' counts and shares take in part of that weight.", "The d shell of Sc is wide enough to take in part of the neighbours' states, so its weight in the filled states and at the Fermi level can be too high."], "structure": {"origin_choice": 2, "cell": {"a": 7.296}, "sites": [["Sc", "8a", 0.125, 0.125, 0.125], ["Rh", "16d", 0.5, 0.5, 0.5]], "relaxed_in": "r²SCAN", "starting_structure": "a calculated one from the Open Quantum Materials Database"}, "values": {"filled_shells": {"Sc 3d": {"electrons_per_atom": 1.7, "centre_eV": -2.37, "lower_mark_eV": -4.5, "upper_mark_eV": -0.6}, "Rh 4d": {"electrons_per_atom": 8.3, "centre_eV": -2.87, "lower_mark_eV": -4.9, "upper_mark_eV": -0.7}}, "states_at_the_fermi_level_per_eV_per_atom": 0.57, "mean_states_per_eV_per_atom_in_ranges_from_the_fermi_level": {"−1.5 to 0 eV": 1.11, "−0.3 to 0 eV": 0.64, "0 to 0.3 eV": 0.55, "0 to 1.5 eV": 0.88}, "shares_at_the_fermi_level_percent": {"Rh 4d": 60, "Sc 3d": 29, "the rest": 11}, "states_at_the_fermi_level_per_eV_per_atom_of_its_element": {"Sc 3d": 0.49, "Rh 4d": 0.51}}, "ground_state": {"method": "r²SCAN", "program": "our DFT code", "energy_above_hull_meV_per_atom": 55, "magnetic_order": "none"}, "notes_on_the_results": {"notes": ["Within 1.5 eV of the Fermi level the density of states, per eV and atom and averaged over about 0.1 eV, is highest (1.74) at −1.05 eV. Within 1.5 eV of the Fermi level it is lowest (0.52) at +0.15 eV."]}, "run_times": {"this_property": ["Our DFT code, r²SCAN single point with density of states (6 atoms, 9×9×9 k-mesh, 16×16×16 k-mesh for the density of states): 20 s on 4 vCPUs (Intel Xeon)."]}}